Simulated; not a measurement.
{"formula": "Sr2CaSi6", "space_group": "P6/mmm", "property": "electric field gradients and quadrupole couplings", "method": {"name": "r²SCAN", "program": "dft", "known_error": "In our tests on 74 crystals, 83 quadrupole couplings of various elements lay typically 10% from the measured ones, and within 25% four times in five, though small ones can be far off."}, "notes": ["The gradients are for atoms at rest. Vzz is the tensor's principal value of largest size. A coupling is the size of eQVzz/h, for the isotope's tabulated quadrupole moment Q (Stone, IAEA, INDC(NDS)-0833, 2021)."], "caution": "Some of these results are doubtful; see the notes after them.", "structure": {"cell": {"a": 7.068, "c": 4.562}, "sites": [["Sr", "2c", "1/3", "2/3", 0], ["Ca", "1a", 0, 0, 0], ["Si", "6k", 0.3318, 0, 0.5]], "relaxed_in": "r²SCAN", "starting_structure": "a calculated one from the Alexandria database"}, "values": {"sites": {"Sr": {"Vzz_1e21_V_per_m2": null}, "Ca": {"Vzz_1e21_V_per_m2": -0.21, "asymmetry": 0.0, "Vzz_axis": "along c", "isotope": "43Ca", "quadrupole_coupling_size_MHz": 0.21, "highest_NQR_line_MHz": 0.045}, "Si": {"Vzz_1e21_V_per_m2": -2.65, "asymmetry": 0.23}}}, "ground_state": {"method": "r²SCAN", "program": "dft", "energy_above_hull_meV_per_atom": 84, "magnetic_order": "none"}, "notes_on_the_results": {"notes": ["In 10²¹ V/m², Vzz comes out as +0.23 (asymmetry 0.00) at Sr. That isn't given as a value, since it changes much with the k-points.", "At Ca, a coarser mesh of k-points changes the gradient by 6%.", "At Si, a coarser mesh of k-points may change the gradient by up to a quarter, or by 0.04 × 10²¹ V/m² where it is small."]}, "run_times": {"this_property": ["r²SCAN single point with electric field gradients (9 atoms, 2,592 k-points): 8 s on 16 vCPUs (AMD EPYC).", "r²SCAN single point with electric field gradients (9 atoms, 1,134 k-points): 17 s on 4 vCPUs (AMD EPYC).", "Together these used 3.3 vCPU-minutes."]}}